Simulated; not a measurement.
{"material": "amorphous As₅Te₈₀Se₁₅", "nominal_atomic_percent": {"As": 5.0, "Se": 15.0, "Te": 80.0}, "how_its_cells_were_made": "A learned potential (a NEP) cooled 6 melts of about 100 atoms (starting temperature 1200 K) at 0.7 K/ps, under 0.3 GPa, and another, PET-MAD, annealed them. VASP, in r²SCAN+rVV10 without spin, then relaxed each glass's atoms and volume at 0 K. The melts were cooled under a load, which was chosen to bring six trial glasses near their measured densities. So fast a quench leaves more disorder than a real glass has, and the composition may really crystallise or unmix.", "cell": "Number 4 of 6. One cell's values scatter about the glass's.", "atoms_in_the_cell": {"As": 6, "Se": 15, "Te": 81}, "structure": {"method": "A learned potential's quench, last relaxed in r²SCAN+rVV10 by our DFT code.", "cubic_cell_side_angstrom": 15.377, "positions_angstrom": {"As": [[9.32, 6.12, 13.59], [9.46, 4.1, 7.3], [8.96, 0.27, 6.66], [14.15, 10.14, 3.25], [0.01, 8.0, 0.79], [6.12, 1.68, 8.17]], "Se": [[2.75, 7.74, 11.17], [7.08, 1.66, 5.94], [10.03, 4.64, 11.91], [11.44, 13.83, 7.7], [9.71, 5.92, 5.65], [14.43, 12.2, 2.05], [2.88, 8.91, 9.02], [8.24, 9.1, 14.45], [0.94, 9.33, 2.54], [5.78, 4.08, 7.96], [13.04, 8.81, 1.57], [6.48, 13.64, 7.56], [8.02, 7.74, 12.39], [0.45, 9.19, 14.07], [0.84, 15.02, 0.36]], "Te": [[9.02, 4.68, 3.43], [12.28, 14.44, 10.0], [7.71, 1.31, 12.4], [9.49, 13.2, 13.88], [14.25, 7.93, 10.54], [4.58, 1.25, 11.4], [2.8, 5.32, 10.21], [10.49, 11.42, 8.12], [15.02, 10.21, 7.43], [10.08, 11.2, 11.93], [6.96, 0.81, 15.35], [6.93, 11.1, 10.63], [13.16, 6.92, 5.52], [3.76, 13.86, 7.85], [10.8, 2.07, 6.15], [11.44, 2.15, 2.3], [9.81, 6.88, 2.01], [12.44, 2.2, 9.19], [3.41, 0.42, 5.83], [9.38, 14.65, 4.17], [7.4, 13.77, 9.91], [8.45, 1.67, 9.49], [0.02, 1.44, 4.04], [1.9, 11.2, 14.68], [3.72, 12.86, 2.73], [13.59, 6.14, 13.46], [13.88, 14.83, 5.2], [3.94, 2.24, 14.02], [12.5, 13.5, 3.14], [8.16, 12.21, 4.7], [3.55, 2.4, 2.12], [2.39, 2.39, 8.64], [7.0, 12.34, 1.72], [13.38, 6.04, 2.91], [14.97, 5.38, 9.59], [3.83, 8.61, 4.59], [7.59, 3.61, 0.52], [0.7, 0.78, 9.97], [13.02, 2.35, 11.9], [0.3, 7.69, 6.46], [4.55, 11.06, 12.09], [10.23, 8.14, 8.14], [13.4, 0.57, 1.17], [14.3, 12.58, 10.33], [12.79, 11.31, 12.65], [6.7, 9.88, 7.3], [0.97, 11.69, 5.45], [14.79, 2.64, 15.2], [7.32, 7.88, 1.1], [6.64, 8.89, 4.67], [5.28, 14.73, 4.08], [13.41, 3.43, 4.24], [4.04, 6.16, 5.99], [5.57, 4.65, 10.49], [5.0, 4.78, 14.0], [0.05, 3.78, 11.83], [6.23, 13.24, 14.51], [12.49, 13.7, 14.12], [9.65, 11.74, 0.9], [2.67, 14.77, 11.87], [12.58, 4.36, 0.04], [11.65, 4.84, 8.6], [9.69, 0.3, 0.52], [3.57, 11.17, 6.24], [2.66, 11.23, 10.09], [4.25, 9.69, 0.28], [9.8, 10.04, 4.08], [3.03, 7.34, 0.92], [0.04, 13.81, 13.68], [8.39, 6.5, 9.46], [5.93, 7.76, 8.87], [9.97, 2.58, 13.6], [11.51, 8.16, 10.81], [11.45, 7.84, 13.98], [3.57, 14.03, 0.19], [5.88, 3.81, 2.75], [2.53, 6.11, 13.83], [11.91, 10.37, 6.05], [1.61, 4.33, 2.51], [0.6, 14.08, 8.12], [1.8, 4.72, 5.27]]}}, "density": {"method": "The volume that VASP's r²SCAN+rVV10 gave after the learned potential's quench.", "known_error": "It was about 4% under the measured density in 32 chalcogenide glasses and films.", "g_per_cm3": 5.47}, "thermal_conductivity": {"method": "Calculated by the harmonic theory of Allen and Feldman, in r²SCAN+rVV10 without spin, by our plane-wave PAW DFT code. That relaxed the cell's atoms again at its volume, to 0.003 eV/Å, and found its force constants by perturbation theory, at 300 eV and Γ. They were interpolated to 4×4×4 wavevectors, with the long-ranged forces of the Born charges. A mode's diffusivity sums its couplings to the others by the heat flux, and we gave that sum's delta function a Gaussian's standard deviation of 0.25 meV, which is four spacings of the lower half of the modes. The modes have Bose–Einstein statistics, and the structure is frozen at every temperature. Anharmonicity, the long free paths of sound waves, any electrons' heat and a film's interfaces are left out.", "known_error": "It usually reads low, and it failed its check on changes. For about 35 chalcogenide glasses and films at room temperature, it gave a median of about 0.75 of the measured value, and 0.6 to 1.15 for eight in ten. Most bulk selenides read about 0.7, as did Ge₂Sb₂Te₅, the best-measured film, while one laboratory's films and two Te-rich glasses mostly read high. It followed the changes among bulk Ge–Ga–Se glasses, but among like tellurides it did worse than assuming none. Other temperatures are unchecked, and many such glasses soften or crystallise below 600 K.", "at_300_k_w_per_m_k": 0.145, "along_x_y_and_z_at_300_k_w_per_m_k": [0.149, 0.152, 0.136], "by_temperature_w_per_m_k": {"100 K": 0.138, "150 K": 0.142, "200 K": 0.144, "250 K": 0.145, "300 K": 0.145, "400 K": 0.146, "500 K": 0.146, "600 K": 0.146}}, "dielectric_response": {"method": "Perturbation theory in r²SCAN+rVV10 by our DFT code, on one shifted k-point, with the ions' part from the harmonic modes at Γ. One soft mode can dominate that part in a cell.", "known_error": "These weren't checked against measurements, and defect levels in a quenched cell's gap can inflate them. In 99 chalcogenide cells the electronic constant was a median 6% above that of a method in VASP, and the static one 9%. In this cell, the program warned that the k-points may be too few for this response.", "electronic_dielectric_constant": 18.9, "static_dielectric_constant": 43.4, "mean_born_charges_e": {"As": 2.22, "Se": -1.54, "Te": 0.12}}, "run_times": ["r²SCAN+rVV10 relaxation, perturbation theory with a field and Allen–Feldman sums in our DFT code (102 atoms): 3,589 s on 16 vCPUs (AMD EPYC)."]}